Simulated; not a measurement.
{"formula": "LaF3", "space_group": "P6_3cm", "property": "second-order optical susceptibility", "method": {"name": "r²SCAN perturbation theory to third order, for the electrons at low frequency with the ions held", "program": "The DFT code, with our own scripts for the figures over directions", "known_error": "In our tests on 17 crystals with gaps over 1.5 eV in r²SCAN, a main entry was typically 15% from the one measured with infrared light and at worst 3 times it, in NaNO₂, and small entries were far rougher."}, "notes": ["The response has local fields but no excitons, and keeps r²SCAN's own gap, which is about 7.1 eV on its k-mesh, though a mesh can miss the band edges.", "d is half of χ⁽²⁾, in Voigt's notation with x along a and z along c. Symmetry, and Kleinman's at low frequency, gives the entries that aren't listed, and all change sign in the inverted crystal.", "A powder's d is Kurtz and Perry's root mean square over orientations, which ignores phase matching. The largest d is a size, without its sign.", "Miller's ratio is the powder's d over the cube of the mean linear susceptibility.", "The remaining notes are on the crystal's structure and ground state.", "The gap of a halide in r²SCAN is typically 25 to 35% too narrow, by our tests."], "structure": {"cell": {"a": 7.179, "c": 7.348}, "sites": [["La", "6c", 0.3267, 0, 0], ["F", "2a", 0, 0, 0.0716], ["F", "4b", "1/3", "2/3", 0.4537], ["F", "6c", 0.2802, 0, 0.3312], ["F", "6c", 0.3755, 0, 0.6686]], "relaxed_in": "r²SCAN", "starting_structure": "a calculated one from the Materials Project"}, "values": {"powder_d_pm_per_V": 0.05, "largest_d_with_pump_and_harmonic_polarised_alike_pm_per_V": 0.05, "light_polarised_for_that_d": "at θ = 59° from z, at any φ", "d_pm_per_V": {"d31": -0.05, "d33": 0.05}, "refractive_indices_for_light_polarised": {"across c": 1.664, "along c": 1.66}, "miller_ratio_pm_per_V": 0.009}, "measured": ["Measured on LaF3 (hexagonal, P-3c1): refractive index 1.605 (single crystal, at 589 nm, in the basal plane, 298 K).", "Measured on LaF3 (P-3c1): refractive index 1.6022 (single crystal, at 546.1 nm, along c).", "Measured on LaF3 (P-3c1): refractive index 1.6095 (at 435.83 nm, along c).", "Measured on LaF3 (P-3c1): refractive index 1.618 (at 404.65 nm, in the basal plane)."], "ground_state": {"method": "r²SCAN", "program": "dft", "energy_above_hull_meV_per_atom": 0, "magnetic_order": "none"}, "run_times": {"this_property": ["r²SCAN DFPT Raman tensors and χ⁽²⁾ with their ground state (24 atoms, 3×3×3 k-mesh, further k-points of its own for the field's response): 61 s on 16 vCPUs (AMD EPYC)."]}}